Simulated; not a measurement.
{"kind": "a ferroelectric domain wall's energy and its barrier to moving", "material": "ZrO₂", "phase": "the polar orthorhombic phase (Pca2₁), with its long axis a, its polar and spacer layers of oxygen stacked along b, and its polar axis c. Its non-polar parent is taken as the cubic fluorite", "condition": "a bulk crystal strained across its polar axis, by +3% along a and 0% along b, with c relaxed, as in a film", "wall": "180° wall on (010), with the tetragonal pattern reversed and the polar layers shifted by half a cell", "domains": "B is A under the operation (−a,−b,−c) about a cation's site of the cubic fluorite. The tetragonal pattern is the oxygen columns' alternating shift along a.", "route": "As the wall moves, each oxygen stays within its own tetrahedron of cations.", "method": "Plane-wave PAW DFT at 0 K, with no applied field and no zero-point energy, in our DFT code, whose builds are named with the runs below. The main method is r²SCAN+rVV10, on whose forces the structures were relaxed. The periodic cell has 132 sites and two walls, and is 56 Å long. Its first two vectors are the single domain's, and its third was free, under that domain's own stress, so that the energies are enthalpies. The two domains were joined at a plane and relaxed. After a first, narrower search, the learned potential PET-MAD relaxed 180 shaken or shifted copies of one wall, in 2 rounds that each began from the lowest form so far. DFT relaxed 2 forms, that of the first search included, each with the second wall made an image of the first, and the wall's energy is half of the cell's excess. A form was barred if it changed the middle of a domain, moved the wall, left over 11.5 Å with no polar row, had a monoclinic layer or reversed the polarisation more than once. The step is a climbing elastic band of 19 images, on which one wall moves by 5.06 Å to its next like place, everywhere at once. PET-MAD relaxed 12 starting paths, and DFT 2 of them, with steps that the potential proposed. For those starts and steps, a rough term for long-range electric fields was added to the potential. r²SCAN and PBEsol each relaxed the main method's form again, on its own relaxed crystal's lattice, and its band too if that form lasted. The values in LDA and HSE06 are single points on the main method's structures, stretched to each one's own lattice, which tend to agree better than separate relaxations would. Our DFT code's energies are on a 4×4×1 k-mesh through Γ, where the relaxations had it shifted, at a cutoff of 540 eV (510 in HSE06). Its search for lower electronic states was on for each of those points, which were closed shells, without spin. A real wall moves far more easily, by small nuclei and with the help of heat.", "numerical_checks": "In a few early wurtzites and PbTiO₃, VASP's wall energies and barriers on the same structures lay within 3% of these. In 19 walls a search three times as wide changed no energy by over 0.1%, and lowered no barrier by over 3.4 mJ/m² (7%). In short cells of 17 wurtzites and PbTiO₃ the RPA's wall energies lay 3 to 14% over r²SCAN's, and its barriers within 9%. In AgI, CuI and CuBr its energies were 25 to 290% higher, and its barriers up to 41%. In nine fluorites its energies lay within 3%, but for the Pbca wall's, which were about 10 mJ/m² (35 to 71%) lower, and its barriers were up to 54% higher. In longer cells GaN's values moved by under 1%, and the energy and barrier of PbTiO₃'s 90° wall by 1.5 and 11%.", "series": ["The 180° wall on (010), with the tetragonal pattern reversed and the polar layers shifted by half a cell, moving so that each oxygen stays within its own tetrahedron of cations, in bulk ZrO₂ that is strained across its polar axis, changing the strain along a"], "lab_check": "No measured wall energy, barrier or binding energy was found for HfO₂ or ZrO₂, so these values are unchecked. Of the first twelve 180° walls calculated in Hf₀.₅Zr₀.₅O₂, the main method's lowest is the one that is locally Pbca, which is the one that has been imaged (PMC8814215). That is a weak test, since earlier calculations agree. A preprint's line scans find more La at two of HfO₂'s walls than in the domains (arXiv:2603.15041), and our mark, set beforehand, was that La paired with a vacancy binds by over 0.05 eV at more than half of the walls. It does so at four of the six that were calculated, one of them by only 0.07 eV, and the other two give no binding, since the vacancy hops. That too is weak, as it tests only a sign, and our rule for telling a hop was settled after those runs.", "doubts": ["A step of this wall has several routes, often within about a tenth of each other, which the methods rank differently. All follow the main method's here, so another's own barrier can be lower, the LDA's perhaps by a third."], "barrier_to_one_step_mJ_per_m2": {"r²SCAN+rVV10": 351.9, "r²SCAN": 320.2, "PBEsol": 325.5, "LDA": 381.8, "HSE06": 306.1}, "frame": "The wall lies in the xy plane, with the domain A above it and B below, and a step moves it upwards, so that B grows. From the non-polar parent, A's cations are shifted against its anions towards +x, and B's towards −x, and at a 90° wall both towards +z as well. A row is a line of atoms along x.", "in_r²SCAN+rVV10": {"single_domain": {"lattice_Å": {"a": 5.43, "b": 5.06, "c": 5.046}, "tensile_stress_GPa": {"a": 8.9, "b": 2.7, "c": 0.0}, "change_of_polarisation_as_the_wall_passes_by_Berry_phases_µC_per_cm2": 93.2}, "expansion_across_the_wall_pm": 5, "offset_of_A's_cation_lattice_from_B's_along_x_and_y_pm": [-15, 0], "form": "The wall has split in two. The polarisation reverses across one spacer layer, as in the antipolar phase (Pbca), and the extra layer lies within one domain, between polar layers of the same sign.", "rows_across_the_wall": {"columns": "element, height above the wall (Å), shift along x (Å) from the middle of its four cations in the cubic parent", "rows": ["O -6.7 -0.011", "O -6.7 -0.009", "O -4.2 0.597", "O -4.2 0.612", "O -1.6 0.015", "O -1.6 -0.018", "O 0.9 -0.568", "O 0.9 -0.525", "O 3.4 0.003", "O 3.4 -0.037", "O 5.9 -0.126", "O 5.9 -0.018", "O 8.5 -0.428", "O 8.5 -0.462"]}, "bonds_and_charges": {"about": "An ion's neighbours are the counter-ions within 1.27 times the mean of its three shortest bonds.", "in_a_domain": {"Zr": {"ions_by_number_of_neighbours": {"7": 4}, "shortest_mean_longest_bond_Å": [2.036, 2.177, 2.337], "least_and_most_Bader_charge": [2.69, 2.69]}, "O": {"least_and_most_Bader_charge": [-1.35, -1.34]}}, "within_2.9_Å_of_the_wall": {"O": {"least_and_most_Bader_charge": [-1.36, -1.33]}, "Zr": {"ions_by_number_of_neighbours": {"7": 4}, "shortest_mean_longest_bond_Å": [2.025, 2.181, 2.449], "least_and_most_Bader_charge": [2.69, 2.69]}}, "the_same_at_the_top_of_the_step": {"O": {"least_and_most_Bader_charge": [-1.36, -1.32]}, "Zr": {"ions_by_number_of_neighbours": {"6": 2, "7": 2}, "shortest_mean_longest_bond_Å": [2.005, 2.166, 2.556], "least_and_most_Bader_charge": [2.68, 2.7]}}}, "step": {"wall's_area_in_the_cell_Å2": 27.4, "images'_energies_meV": [0, 151, 262, 332, 235, 438, 602, 524, 512, 486, 458, 479, 468, 600, 471, 350, 257, 221, 189, 75, -2], "share_of_the_step's_dipole_by_formal_charges": [0.0, -0.08, -0.18, -0.11, 0.01, -0.06, 0.0, 0.17, 0.18, 0.23, 0.42, 0.42, 0.61, 0.84, 0.92, 0.89, 0.86, 0.86, 0.9, 0.95, 1.0], "furthest_move": "O, by 1.77 Å", "order": "The cell's 2 moving rows go together."}}, "in_r²SCAN": {"lattice_Å": {"a": 5.445, "b": 5.072, "c": 5.066}, "tensile_stress_GPa": {"a": 8.0, "b": 2.3, "c": 0.0}, "change_of_polarisation_as_the_wall_passes_by_Berry_phases_µC_per_cm2": 86.1}, "in_PBEsol": {"lattice_Å": {"a": 5.414, "b": 5.05, "c": 5.031}, "tensile_stress_GPa": {"a": 8.6, "b": 2.6, "c": 0.0}, "change_of_polarisation_as_the_wall_passes_by_Berry_phases_µC_per_cm2": 95.3}, "band_edges": {"about": "On the k-mesh, with the potentials lined up in the middles of the domains.", "r²SCAN+rVV10": {"gap_of_a_single_domain_eV": 4.369, "gap_of_the_cell_with_walls_eV": 4.18, "shifts_of_its_valence_and_conduction_edges_eV": [0.08, -0.1]}, "HSE06": {"gap_of_a_single_domain_eV": 5.484, "gap_of_the_cell_with_walls_eV": 5.281, "shifts_of_its_valence_and_conduction_edges_eV": [0.09, -0.11]}}, "structure_in_r²SCAN+rVV10": {"about": "The atoms within 5.5 Å of the plane where the domains were joined, in Å.", "cell": [[5.046, 0.0, 0.0], [0.0, 5.43, 0.0], [0.0, 0.002, 55.769]], "atoms": ["Zr 0.081 -0.180 -5.172", "Zr 2.604 2.894 -5.172", "O 1.919 2.013 -3.456", "O 4.442 0.702 -3.456", "O 1.934 4.728 -4.195", "O 4.457 3.416 -4.195", "Zr 0.040 2.528 -2.472", "Zr 2.564 0.186 -2.472", "O 1.306 1.300 -1.101", "O 3.829 1.415 -1.101", "O 1.273 4.141 -1.516", "O 3.796 4.003 -1.516", "Zr 0.018 -0.177 -0.145", "Zr 2.541 2.892 -0.145", "O 0.665 0.727 1.548", "O 3.188 1.988 1.548", "O 0.708 3.456 0.877", "O 3.231 4.689 0.877", "Zr -0.076 2.573 2.543", "Zr 2.447 0.143 2.542", "O 1.243 1.629 3.861", "O 3.766 1.087 3.862", "O 1.203 4.332 3.668", "O 3.726 3.813 3.668", "Zr 0.033 -0.029 5.024", "Zr 2.556 2.744 5.025"]}, "run_times": ["r²SCAN+rVV10 relaxation of the unit cell in our DFT code, with starts or steps proposed by the learned potential PET-MAD, and its Berry phases, 2 runs (12 atoms): 42 to 87 s each on 8 vCPUs (AMD EPYC).", "r²SCAN+rVV10 relaxations and elastic bands of a clean wall in our DFT code, with starts or steps proposed by the learned potential PET-MAD and a rough term for long-range fields (132 atoms): 12,217 s on 16 vCPUs (Intel Xeon).", "search for a wall's forms by the learned potential PET-MAD, with a rough term for long-range fields, 2 runs (132 atoms): 413 to 1,179 s each on 16 vCPUs (AMD EPYC, Intel Xeon).", "r²SCAN+rVV10 relaxation of a clean wall in our DFT code, with starts or steps proposed by the learned potential PET-MAD, 3 runs (132 atoms): 119 to 434 s each on 16 vCPUs (AMD EPYC, Intel Xeon).", "search for a wall's paths by the learned potential PET-MAD, with a rough term for long-range fields (132 atoms): 1,177 s on 16 vCPUs (Intel Xeon).", "r²SCAN+rVV10 elastic band of a clean wall in our DFT code, with starts or steps proposed by the learned potential PET-MAD and a rough term for long-range fields, 4 runs (132 atoms): 2,322 to 7,206 s each on 16 vCPUs (Intel Xeon, Intel Xeon 6975P-C).", "r²SCAN+rVV10 single points in our DFT code, with a search for lower electronic states (132 atoms): 2,522 s on 16 vCPUs (Intel Xeon 6975P-C).", "LDA relaxation of the unit cell in our DFT code, with starts or steps proposed by the learned potential PET-MAD, and its Berry phases, 2 runs (12 atoms): 42 to 75 s each on 8 vCPUs (AMD EPYC, Intel Xeon).", "LDA single points in our DFT code, with a search for lower electronic states (132 atoms): 439 s on 16 vCPUs (Intel Xeon Platinum 8375C).", "HSE06 relaxation of the unit cell in our DFT code, with starts or steps proposed by the learned potential PET-MAD, 2 runs (12 atoms): 51 to 175 s each on 8 vCPUs (AMD EPYC, Intel Xeon).", "HSE06 single points in our DFT code, with a search for lower electronic states (132 atoms): 105 s on one H100.", "r²SCAN relaxation of the unit cell in our DFT code, with starts or steps proposed by the learned potential PET-MAD, and its Berry phases, 2 runs (12 atoms): 49 to 123 s each on 8 vCPUs (AMD EPYC, Intel Xeon).", "r²SCAN relaxations and elastic bands of a clean wall in our DFT code, with starts or steps proposed by the learned potential PET-MAD and a rough term for long-range fields (132 atoms): 7,772 s on 16 vCPUs (AMD EPYC).", "r²SCAN relaxation of a clean wall in our DFT code, with starts or steps proposed by the learned potential PET-MAD, 2 runs (132 atoms): 349 to 452 s each on 16 vCPUs (Intel Xeon).", "r²SCAN elastic band of a clean wall in our DFT code, with starts or steps proposed by the learned potential PET-MAD and a rough term for long-range fields, 2 runs (132 atoms): 3,609 to 7,011 s each on 16 vCPUs (AMD EPYC 9755, Intel Xeon 6975P-C).", "r²SCAN single points in our DFT code, with a search for lower electronic states (132 atoms): 1,185 s on 16 vCPUs (AMD EPYC 9755).", "PBEsol relaxation of the unit cell in our DFT code, with starts or steps proposed by the learned potential PET-MAD, and its Berry phases, 2 runs (12 atoms): 51 to 99 s each on 8 vCPUs (AMD EPYC, AMD EPYC 9755).", "PBEsol relaxations and elastic bands of a clean wall in our DFT code, with starts or steps proposed by the learned potential PET-MAD and a rough term for long-range fields (132 atoms): 27,360 s on 16 vCPUs (Intel Xeon).", "PBEsol relaxation of a clean wall in our DFT code, with starts or steps proposed by the learned potential PET-MAD, 2 runs (132 atoms): 93 to 634 s each on 16 vCPUs (AMD EPYC).", "PBEsol elastic band of a clean wall in our DFT code, with starts or steps proposed by the learned potential PET-MAD and a rough term for long-range fields, 2 runs (132 atoms): 3,086 to 3,609 s each on 16 vCPUs (AMD EPYC 9755, Intel Xeon 6975P-C).", "PBEsol single points in our DFT code, with a search for lower electronic states (132 atoms): 396 s on 16 vCPUs (AMD EPYC 9755)."]}